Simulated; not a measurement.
{"formula": "Cs3Pr2ErTe6", "space_group": "C2/m", "property": "refractive index and optical absorption", "method": {"name": "r²SCAN+rVV10 by independent particles, moved to HSE06's gap, without excitons, local fields, phonons or spin–orbit coupling", "program": "our DFT code", "known_error": "We have no test with 4f electrons held in the core, and in our tests on 54 other crystals with direct gaps over 1.2 eV, it missed the refractive index measured below the gap by 3% on average."}, "notes": ["If p, d or f levels of Te form a band edge, spin–orbit coupling mixes them, which can brighten a weak or forbidden transition, though not one that parity forbids. The 4f electrons of Pr and Er are held in the core, so every transition from or to them is missing, and the real crystal can absorb light below these onsets.", "The onsets share the error of HSE06's gap. In our tests on six semiconductors with 4f electrons in the core, HSE06's gap was narrower than the measured one, mostly an edge of absorption, by 0.35 eV on average and by up to 0.6.", "Coordinates of k are in the reciprocal axes of the conventional cell.", "The remaining notes are on the crystal's structure and ground state.", "Pr and Er are calculated as trivalent, with their 4f electrons held in the core, so those moments and levels are left out. Their PAW files are pslibrary's, regenerated with an added f projector that was set by agreement with VASP.", "The gap in r²SCAN+rVV10 is typically 20 to 30% too narrow, by our tests.", "With spin–orbit coupling a gap in r²SCAN+rVV10 is usually too narrow, so it needn't be nearer the real one than the gap without.", "The ground state's values with spin–orbit coupling are our DFT code's without it, plus the changes that VASP finds in r²SCAN, since our DFT code can't add it with our PAW files that hold 4f electrons in the core."], "caution": "Some of these results are doubtful; see the notes after them.", "values": {"refractive_index_at_long_wavelengths": 2.47, "electronic_permittivity": 6.12, "refractive_index_at_589_nm": 2.79, "refractive_index_at_589_nm_by_polarisation": {"perpendicular to the ab plane": 2.62, "along b": 2.88, "along a": 2.88}, "birefringence_at_long_wavelengths": 0.129, "birefringence_at_589_nm": 0.253, "abbe_number": null, "onset_of_direct_absorption_at_1_per_μm_eV": 2.63, "onset_above_band_gap_eV": 0.74, "onset_of_direct_absorption_at_10_per_μm_eV": 2.74, "direct_absorption_at_589_nm_per_μm": 0, "efficiency_of_an_ideal_solar_cell_0.5_μm_thick_by_direct_absorption_percent": 7.0}, "structure": {"cell": {"a": 7.954, "b": 13.776, "c": 9.26, "beta": 106.65}, "sites": [["Cs", "2a", 0, 0, 0], ["Cs", "4g", 0, 0.329, 0], ["Pr", "4h", 0, 0.1662, 0.5], ["Er", "2d", 0, 0.5, 0.5], ["Te", "4i", 0.244, 0, 0.6968], ["Te", "8j", 0.2257, 0.3391, 0.6947]], "relaxed_in": "r²SCAN+rVV10", "starting_structure": "a calculated one from the Alexandria database"}, "ground_state": {"method": "r²SCAN+rVV10", "program": "our DFT code", "energy_above_hull_meV_per_atom": 5, "magnetic_order_without_4f_moments": "none"}, "notes_on_the_results": {"notes": ["Every transition is moved up by 0.42 eV, which makes the least direct gap 2.44 eV, as in HSE06. The band gap in HSE06 is 1.89 eV, and without phonons nothing is absorbed between the two.", "The transition across r²SCAN+rVV10's least direct gap, at a point near k = (0.5, 0.33, −0.46), is forbidden or nearly so: its Kane energy 2|p|²/m is under 0.01 eV. The first transition at that point whose mean Kane energy is 1 eV or more lies 0.27 eV higher.", "The polarisations' onsets lie close together: their spread, from where one reaches 1 per μm to where all do, is 0.04 eV.", "Up to 9 eV, the mean ε₂, smoothed by 0.1 eV, has peaks of 9.8 at 3.1 eV and 9.1 at 5.1 eV.", "The mean index rises by 0.4830 from 656 to 486 nm, for an Abbe number of 3.7, which doesn't count, since the crystal absorbs at or near those wavelengths.", "Sunlight (AM1.5G) offers 17.2 mA/cm² above the band gap of 1.89 eV, of which a film 500 nm thick on a mirror, with no reflection at its front, absorbs 4.9 by direct transitions. With only the radiative loss of a perfect absorber with that gap, a film's efficiency would be 7.0%. With so indirect a gap a real film also absorbs with a phonon's help, as silicon does, and could be far more efficient.", "Spin–orbit coupling, which is left out, narrows the least direct gap by an estimated 0.12 eV, and may move the onsets by as much.", "The remaining notes are on the crystal's structure and ground state.", "The ground state's band edges weren't searched for again with spin–orbit coupling, so its gap with that may be too wide."]}, "run_times": {"this_property": ["Our DFT code, HSE06 single point with band energies (12 atoms, 3×3×3 k-mesh, bands at 8 k-points): 10 min on 16 vCPUs (Intel Xeon).", "Our DFT code, r²SCAN+rVV10 single point with independent-particle optics (12 atoms, 40 k-points, 20-point k-mesh for the optics, 174 bands, k·p interpolation between the k-points): 4.1 min on 4 vCPUs (Intel Xeon).", "Our DFT code, r²SCAN+rVV10 single point with independent-particle optics (12 atoms, 40 k-points, 1 k-point for the optics, 42 empty bands): 91 s on 4 vCPUs (Intel Xeon).", "Together these used 3.0 vCPU-hours."]}}